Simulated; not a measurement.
{"formula": "C14H18O10S2", "space_group": "P-1", "property": "refractive index and optical absorption", "method": {"name": "r²SCAN+rVV10 by independent particles, moved to HSE06's gap, without excitons, local fields, phonons or spin–orbit coupling", "program": "dft", "known_error": "In our tests on three crystals of molecules or rare-gas atoms the refractive index was 6 to 9% too high, partly because their relaxed cells are denser than the measured ones."}, "notes": ["Local fields, which are strong in a molecule or a molecular ion, would lower the index most along its bonds, and can halve the birefringence, though they hardly changed a carbonate's.", "The onsets rest on HSE06's gap, which is too narrow in such crystals, and leave out excitons, which lower a real edge and so take back much of that error, or reverse it. In our two tests, that gap lay 0.3 and 0.4 eV above the measured edge of absorption.", "Coordinates of k are in the reciprocal axes of the conventional cell.", "The remaining notes are on the crystal's structure and ground state.", "In a crystal of molecules, the gap in r²SCAN+rVV10 was typically 35 to 45% narrower than by G₀W₀ in our tests."], "structure": {"cell": {"a": 7.265, "b": 7.129, "c": 8.831, "alpha": 81.29, "beta": 80.79, "gamma": 74.04}, "sites": [["C", "2i", 0.0229, 0.1734, 0.4101], ["C", "2i", 0.0309, 0.3709, 0.3281], ["C", "2i", 0.0674, 0.9487, 0.6444], ["C", "2i", 0.0896, 0.1203, 0.5536], ["C", "2i", 0.1429, 0.9064, 0.7969], ["C", "2i", 0.4029, 0.307, 0.9522], ["C", "2i", 0.4527, 0.7409, 0.3456], ["H", "2i", 0.1065, 0.7908, 1.0032], ["H", "2i", 0.1521, 0.2182, 0.5992], ["H", "2i", 0.2058, 0.5329, 0.2536], ["H", "2i", 0.2828, 0.2519, 0.9351], ["H", "2i", 0.3241, 0.7853, 0.4271], ["H", "2i", 0.3776, 0.4629, 0.9112], ["H", "2i", 0.428, 0.2759, 0.0727], ["H", "2i", 0.4389, 0.1861, 0.6401], ["H", "2i", 0.5106, 0.582, 0.3569], ["O", "2i", 0.0386, 0.8212, 0.9077], ["O", "2i", 0.1111, 0.5093, 0.7144], ["O", "2i", 0.2044, 0.4012, 0.3155], ["O", "2i", 0.2262, 0.7246, 0.1474], ["O", "2i", 0.2873, 0.9522, 0.8145], ["S", "2i", 0.3856, 0.8263, 0.1563]], "relaxed_in": "r²SCAN+rVV10", "starting_structure": "a measured one from the Crystallography Open Database"}, "values": {"refractive_index_at_long_wavelengths": 1.67, "electronic_permittivity": 2.8, "refractive_index_at_589_nm": 1.71, "refractive_index_at_589_nm_by_polarisation": {"at 54° from b": 1.57, "at 37° from b": 1.75, "at 36° from c": 1.79}, "birefringence_at_long_wavelengths": 0.202, "birefringence_at_589_nm": 0.225, "abbe_number": 29, "onset_of_direct_absorption_at_1_per_μm_eV": 4.35, "onset_above_band_gap_eV": 0.07, "onset_of_direct_absorption_at_10_per_μm_eV": 4.63, "direct_absorption_at_589_nm_per_μm": 0, "efficiency_of_an_ideal_solar_cell_0.5_μm_thick_by_direct_absorption_percent": 0.0}, "ground_state": {"method": "r²SCAN+rVV10", "program": "dft", "energy_above_hull_meV_per_atom": 185, "magnetic_order": "none"}, "notes_on_the_results": {"notes": ["Every transition is moved up by 1.01 eV, which makes the least direct gap 4.35 eV, as in HSE06. The band gap in HSE06 is 4.29 eV, and without phonons nothing is absorbed between the two.", "The transition across r²SCAN+rVV10's least direct gap, at the zone-boundary point k = (0.5, 0, 0), is weak: its Kane energy 2|p|²/m is 0.11 eV, as a mean over polarisations. The first transition at that point whose mean Kane energy is 1 eV or more lies 1.10 eV higher.", "Some polarisation reaches 1 per μm at 4.35 eV, and at 5.35 eV all of them do, a spread of 1.00 eV. The first polarisation lies at 50° from b and the last at 33° from a, 65° apart. In between, the strongest absorption falls back to 1.0 per μm, at 5.12 eV.", "Up to 11 eV, the mean ε₂, smoothed by 0.1 eV, has 6 peaks, of which the lowest in energy and the most prominent are 1.6 at 4.8 eV, 2.6 at 5.5 eV, 1.2 at 6.3 eV and 2.0 at 8.7 eV.", "The remaining notes are on the crystal's structure and ground state.", "Its volume ends 5% smaller than in the measured structure from which it began. The calculation leaves out thermal and zero-point expansion."]}, "run_times": {"this_property": ["HSE06 single point with band energies (44 atoms, 18 k-points, bands at 6 k-points): 23 s on 16 vCPUs (AMD EPYC).", "r²SCAN+rVV10 single point with independent-particle optics (44 atoms, 48 k-points, 179 bands, k·p interpolation between the k-points): 39 s on 16 vCPUs (AMD EPYC).", "r²SCAN+rVV10 single point with independent-particle optics (44 atoms, 48 k-points, 1 k-point for the optics, 62 empty bands): 24 s on 16 vCPUs (AMD EPYC).", "Together these used 23 vCPU-minutes."]}}